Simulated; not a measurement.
{"formula": "TlSbTe2", "space_group": "R-3m", "property": "relaxed structure and formation energy", "method": {"name": "r²SCAN+rVV10", "program": "our DFT code", "known_error": "On compounds with a large volume per atom in our tests, it missed measured formation enthalpies by 0.06 eV per atom and volumes by 1.7% on average. Its competing phases and elements may have used any of our builds. Put on one zero, their energies agreed within 0.13 meV per atom in nine of ten, but about one magnetic run in fifty ended in another state."}, "notes": ["A learned potential took the relaxation's first steps, and DFT finished it. No distortion of lower symmetry was looked for, except any that an order of spins or orbitals brings, so the crystal may be unstable against one.", "The values with spin–orbit coupling rest on a further run, with no atom moved. All the others leave it out. In our tests on six compounds, our DFT code and VASP differed by 0.01 eV per atom on average in the coupling's effect on the formation energy.", "The hull is built from a list of measured and predicted phases of these elements, in the same method. Most of those were relaxed by a learned potential and then loosely by DFT, which in a few left the potential's cell as it was.", "Without spin–orbit coupling, which lowers free atoms of Tl, Pb, Bi and Po, the cohesive energy is too high.", "The formation energy is relative to hcp Tl, rhombohedral Sb and trigonal Te.", "Its two gaps alone don't show whether spin–orbit coupling has inverted the bands.", "Without spin–orbit coupling, a narrow gap in r²SCAN+rVV10 of a compound of Sb, Te, Hg or Tl can be too wide as well as too narrow.", "With spin–orbit coupling a gap in r²SCAN+rVV10 is usually too narrow, unless the bands are inverted, so it needn't be nearer the real one than the gap without."], "caution": "Some of these results are doubtful; see the notes after them.", "structure": {"cell": {"a": 4.438, "c": 23.419}, "sites": [["Tl", "3a", 0, 0, 0], ["Sb", "3b", 0, 0, 0.5], ["Te", "6c", 0, 0, 0.2402]], "relaxed_in": "r²SCAN+rVV10", "before_relaxation": {"source": "a measured one from the Crystallography Open Database", "space_group": "R-3m", "cell": {"a": 4.425, "c": 23.303}, "sites": [["Tl", "3a", 0, 0, 0], ["Sb", "3b", 0, 0, 0.5], ["Te", "6c", 0, 0, 0.243]]}}, "values": {"formation_energy_eV_per_atom": -0.243, "energy_above_hull_meV_per_atom": 0, "cohesive_energy_eV_per_atom": 2.78, "band_gap_eV": 0.2, "gap_is_direct": true, "least_direct_gap_eV": 0.2, "density_g_per_cm3": 7.25, "volume_Å3_per_atom": 33.29, "magnetic_order": "none", "formation_energy_with_spin_orbit_eV_per_atom": -0.209, "band_gap_with_spin_orbit_eV": 0.07, "least_direct_gap_with_spin_orbit_eV": 0.07, "dimensions_of_bonding": 3, "is_polar": false, "nearest_neighbours_Å": {"Sb–Te": 3.09, "Tl–Te": 3.36}, "neighbours": {"Tl": "6 Te at 3.36 Å [TlTe₆ octahedron, angles 83 to 97°]", "Sb": "6 Te at 3.09 Å [SbTe₆ octahedron]", "Te": "3 Sb at 3.09 Å and 3 Tl at 3.36 Å"}, "lowest_mixture_of_other_formulas": [{"formula": "Sb2Te3", "space_group": "R-3m", "share_of_atoms": 0.556, "formation_energy_eV_per_atom": -0.128, "structure_is_from": "the Materials Project"}, {"formula": "Tl9SbTe6", "space_group": "I4", "share_of_atoms": 0.444, "formation_energy_eV_per_atom": -0.333, "structure_is_from": "the Materials Project"}], "energy_above_that_mixture_meV_per_atom": -24}, "measured": ["Measured at an unlisted temperature: a = 4.425 Å and c = 23.303 Å (Hockings and White, Acta Crystallographica 14, 328, 1961; COD 2310909). The relaxed volume is 1.1% larger. In the measured cell, the relaxed fractional coordinates put every atom within 0.07 Å of its measured place.", "Measured: density 7.34 g/cm³ (X-ray density).", "Measured: density 7.26 g/cm³.", "Measured: volume 32.93 Å³/atom (diffraction)."], "notes_on_the_results": {"notes": ["With a gap as narrow as this crystal's, r²SCAN+rVV10 can put the wrong valley lowest, as it does in Ge.", "Through its 6 Te, Tl shares edges with 6 Tl and 6 Sb, and corners with 6 Sb. Through its 6 Te, Sb shares edges with 6 Tl and 6 Sb, and corners with 6 Tl.", "Learned potentials relaxed some other structures of this formula and put them higher, and DFT didn't calculate them, so one may still be lower. The nearest is in space group P-1, and is estimated to lie about 50 meV per atom higher.", "The relaxed crystal is itself among the listed phases, one from the Materials Project, and the Materials Project or the COD lists a sample in its space group.", "No moments survive from a start with parallel spins.", "The band gap is direct, at Γ."]}, "run_times": {"relaxation_and_ground_state": ["Our DFT code, r²SCAN+rVV10 single point, 4 runs (4 atoms): from 4 s (108 k-points, spin-polarised, light settings) to 6 s (75 k-points, spin-polarised) on 4 vCPUs (Intel Xeon), summing to 18 s.", "Our DFT code, r²SCAN+rVV10 relaxation, 2 runs (4 atoms): 11 s (338 k-points, 3 steps) and 13 s (196 k-points, 5 steps) on 4 vCPUs.", "Our DFT code, r²SCAN+rVV10 single point with band energies, 3 runs (4 atoms, 196 k-points): from 4 s (bands at 3 k-points) to 10 s (bands at 98 k-points) on 4 vCPUs (Intel Xeon), summing to 21 s.", "Our DFT code, r²SCAN+rVV10+SOC single point with band energies, 2 runs (4 atoms, 108 k-points): 7 s (bands at 8 k-points) and 16 s (with a search for the band edges over many further k-points) on 4 vCPUs (Intel Xeon).", "Together these used 5.7 vCPU-minutes."]}}